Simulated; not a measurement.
{"formula": "Nb4MnSi3", "space_group": "I4/mcm", "property": "magnetic ground state among collinear orders", "method": {"name": "r²SCAN", "program": "dft", "known_error": "On metals of V to Ni other than oxides and halides in our tests, it told rightly whether a magnet has a net moment or is an antiferromagnet in 82 of 96, made strong magnets' net moments 14% too large on average, and gave moments to 13 of 22 that have no magnetic order. Its competing phases and elements may have used any of our builds. Put on one zero, their energies agreed within 0.13 meV per atom in nine of ten, but about one magnetic run in fifty ended in another state."}, "notes": ["The moments are spins alone, and a site's is that within a sphere whose radius is about 0.4 of its atom's shortest bond.", "Plain r²SCAN's moments in the antiferromagnetic metals that we tested were about right where the measured ones are large, but 1 to 2 μB too high where those are about 2 μB or less. Plain r²SCAN also gives moments, small or large, to many metals that have no magnetic order."], "caution": "Some of these results are doubtful; see the notes after them.", "values": {"magnetic_order": "antiferromagnetic", "kind_of_order_is_decided_in_this_method": true, "net_moment_μB_per_formula_unit": 0.0, "site_moments_μB": {"Mn": [3.01, -3.01]}, "list_of_orders": [{"order": "the ground state's order (spins opposed in half of the Mn–Mn pairs at 2.47 Å and none at 7.02 Å)", "energy_meV_per_magnetic_atom": -15.8}, {"order": "spins opposed in half of the Mn–Mn pairs at 2.47 Å and half at 7.02 Å", "energy_meV_per_magnetic_atom": -2.3}, {"order": "parallel spins", "energy_meV_per_magnetic_atom": 0}, {"order": "spins opposed in none of the Mn–Mn pairs at 2.47 Å and 1/4 at 7.02 Å", "energy_meV_per_magnetic_atom": 12.6}, {"order": "spins opposed in all of the Mn–Mn pairs at 2.47 Å and half at 7.02 Å", "energy_meV_per_magnetic_atom": 153}]}, "structure": {"cell": {"a": 9.931, "c": 4.956}, "sites": [["Nb", "16k", 0.0817, 0.2182, 0], ["Mn", "4b", 0, 0.5, 0.25], ["Si", "4a", 0, 0, 0.25], ["Si", "8h", 0.1545, 0.6545, 0]], "relaxed_in": "r²SCAN", "starting_structure": "a calculated one from the Alexandria database"}, "ground_state": {"method": "r²SCAN", "program": "dft", "energy_above_hull_meV_per_atom": 23}, "notes_on_the_results": {"notes": ["By their coarse meshes of k-points, the list's energies can be several meV off.", "Spins are opposed in half of the Mn–Mn pairs at 2.48 Å. The spins form (001) layers 2.5 Å apart, two up and two down.", "This is the lowest state found from ten collinear starts. The list's distances and energies, per Mn, are from rougher runs with fewer k-points, on the structure relaxed from parallel spins. With the two compared states relaxed and with the full k-points, this state lies 19.6 meV per Mn below parallel spins. The list leaves out further states, from +12.8 up.", "By our own fit to the orders' energies, the couplings compete. So a non-collinear order, which this search leaves out, is likely to be lower.", "In its magnetic order, a distortion shifts atoms by up to 0.02 Å, which is averaged out in the structure that is given."]}}